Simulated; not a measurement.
{"material": "amorphous Sn₀.₈Zr₀.₂O₂ on monolayer MoSe₂", "family": "amorphous insulators on monolayer channels", "design": {"channel": "MoSe2", "host": "Sn", "guest": "Zr", "share": 0.2, "nitrogen": 0}, "what": "one periodic stack of amorphous Sn₀.₈Zr₀.₂O₂ and monolayer MoSe₂, with two interfaces", "formula": "Mo12Sn36Zr9H8O94Se24", "method": "A stack is periodic, with one perfect trigonal prismatic sheet of 12 formula units between the two faces of a film of the insulator. The film was melted and quenched alone by the learned potential PET-MAD, with every mass set to 25 u, and four hydrogens on each face, which extra anions balance (two H₂O in an oxide). Restraints kept it within 21 Å, the anions apart, and each hydrogen on an anion near its face. That potential, with D3's dispersion, laid the sheet on the film and set the stack's height. Then r²SCAN+rVV10 relaxed its atoms for up to about eight steps at Γ, and r²SCAN at one other k-point lined up the sheet and the film's middle by the potentials at their atoms. The insulator's edges are medians over 6 cells of the glass alone, which PET-MAD quenched and r²SCAN relaxed. They are from PBE0 with 1/ε∞ of exact exchange, in one snapshot of PET-MAD's zero-point and 300 K vibrations. The sheet is cut from the 2H crystal, as r²SCAN+rVV10 relaxes that. Its edges are the free sheet's in HSE06, each moved as spin–orbit coupling moves r²SCAN's. The code is our DFT code, but for the crystal, the spin–orbit shifts and the glass's ε∞, which are VASP's.", "check_against_measurements": {"summary": "This method failed its check, against 20 barriers for holes by photoemission on MoS₂ and WS₂ of one or more layers. A change of insulator was 1.31 eV off (root mean square), where 0.5 was allowed and predicting no change gives 1.28. The values were 1.0 eV off, and the worst, one each of TiO₂ and ZnO, 2.5 eV. Three changes of channel on silica were 0.95 eV off, against 0.57. Six conduction edges by internal photoemission were from 0.4 eV too low to 1.4 eV too high. These figures are from before hydrogen was tethered to the anions in the melt. The channel's gap, which the barrier for electrons subtracts, is unchecked, as are the density, the permittivity and the bonds.", "properties": {}}, "caveats": ["The barriers rest on the dipoles of the film's faces, which the potential and the assumed amount of hydrogen set, and the standard errors leave that out. The potential feels no long-range field, and nothing keeps a film unpolarised. So a stack's barriers are for the film's middle, between faces whose own can differ by 2 eV. An insulator that is grown on a sheet may meet it quite differently, and its screening of the sheet's gap isn't included.", "A stack has a gap if r²SCAN gives it over 0.3 eV at its one k-point. The others are averaged in, and the mean is unsound if they are the majority.", "By our own rule, a cell is partly crystallised if its cations' strongest Bragg peak is over half a perfect crystal's. Glassy ones have 0.15 to 0.4 of it, and some lie between.", "The hybrid's gaps of these glasses can miss those of real films by about 2 eV either way. Silica's is 9.9 eV against a measured 8.9 (Afanas'ev and Stesmans, 2000).", "The quick quench leaves defects in some films, such as molecules of water, or silicon with under four anions."], "this_stack": {"electron_barrier_ev": -1.619, "hole_barrier_ev": 3.311, "r2scan_gap_at_one_k_point_ev": 0.418}, "mean_of_all_stacks": {"electron_barrier_ev": -1.094, "hole_barrier_ev": 2.785, "percent_with_a_gap": 93.75}, "partly_crystallised": false, "strongest_bragg_peak_of_the_cations": 0.216, "closest_pair_across_without_hydrogen": {"atoms": "Se–O", "angstrom": 2.92}, "hydrogens_on_no_anion": 0, "quench_ps": 14.4, "structure_from_learned_potential": {"lattice_angstrom": [[11.46, 0.0, 0.0], [-5.73, 9.924, 0.0], [0.0, 0.0, 27.21]], "sites_fractional": [["Mo", 0.1362, 0.6679, 0.049], ["Se", 0.8021, 0.335, 0.9888], ["Se", 0.8004, 0.3339, 0.1091], ["Mo", 0.3028, 0.0009, 0.0495], ["Se", 0.9674, 0.6673, 0.9892], ["Se", 0.9694, 0.6679, 0.1098], ["Mo", 0.136, 0.168, 0.0494], ["Se", 0.8022, 0.8345, 0.9883], ["Se", 0.8013, 0.8334, 0.1103], ["Mo", 0.3018, 0.5, 0.0487], ["Se", 0.9688, 0.1675, 0.9887], ["Se", 0.969, 0.1681, 0.1102], ["Mo", 0.4689, 0.8342, 0.0494], ["Se", 0.135, 0.501, 0.9881], ["Se", 0.136, 0.5014, 0.1097], ["Mo", 0.4679, 0.3337, 0.0491], ["Se", 0.1361, 0.0009, 0.9886], ["Se", 0.1358, 0.0014, 0.1103], ["Mo", 0.6348, 0.6671, 0.049], ["Se", 0.3018, 0.3334, 0.988], ["Se", 0.3022, 0.3346, 0.11], ["Mo", 0.8021, 0.0007, 0.0496], ["Se", 0.4686, 0.6677, 0.9879], ["Se", 0.4682, 0.6667, 0.1092], ["Mo", 0.6345, 0.1667, 0.049], ["Se", 0.3029, 0.8345, 0.9886], ["Se", 0.3018, 0.8338, 0.1103], ["Mo", 0.8007, 0.501, 0.0495], ["Se", 0.4685, 0.1671, 0.9884], ["Se", 0.469, 0.1679, 0.1104], ["Mo", 0.9687, 0.8347, 0.0495], ["Se", 0.6346, 0.5003, 0.9881], ["Se", 0.634, 0.5007, 0.1101], ["Mo", 0.9691, 0.3344, 0.0493], ["Se", 0.6358, 0.0004, 0.9888], ["Se", 0.6355, 0.0011, 0.1103], ["Sn", 0.4379, 0.098, 0.4176], ["Zr", 0.8678, 0.1393, 0.536], ["Sn", 0.8868, 0.2965, 0.2765], ["O", 0.6737, 0.0917, 0.5128], ["Sn", 0.0817, 0.6078, 0.427], ["Zr", 0.4897, 0.4681, 0.3711], ["Zr", 0.4192, 0.5171, 0.4992], ["O", 0.1104, 0.6481, 0.5336], ["O", 0.2342, 0.3322, 0.4791], ["O", 0.0428, 0.509, 0.6107], ["O", 0.3898, 0.9991, 0.7168], ["O", 0.4108, 0.5428, 0.4225], ["Sn", 0.2779, 0.1809, 0.4928], ["Sn", 0.9171, 0.8495, 0.6733], ["Zr", 0.659, 0.3033, 0.8511], ["O", 0.2509, 0.6227, 0.2617], ["O", 0.2447, 0.019, 0.8148], ["O", 0.9113, 0.259, 0.7976], ["O", 0.8979, 0.701, 0.5256], ["Zr", 0.9979, 0.6716, 0.5903], ["O", 0.1933, 0.8136, 0.6341], ["Sn", 0.0003, 0.9064, 0.5248], ["O", 0.7463, 0.0935, 0.5983], ["O", 0.1677, 0.0851, 0.2782], ["O", 0.2472, 0.3217, 0.8431], ["O", 0.5225, 0.1947, 0.3527], ["O", 0.8794, 0.201, 0.6897], ["O", 0.5428, 0.9921, 0.6501], ["O", 0.2513, 0.7247, 0.7269], ["O", 0.9764, 0.8434, 0.6018], ["O", 0.6643, 0.8448, 0.3964], ["Sn", 0.335, 0.1334, 0.3138], ["Sn", 0.0336, 0.6293, 0.7309], ["O", 0.7804, 0.526, 0.6068], ["O", 0.0303, 0.2776, 0.5802], ["Sn", 0.5882, 0.4198, 0.5763], ["O", 0.818, 0.9239, 0.6394], ["O", 0.8728, 0.4971, 0.4284], ["O", 0.3579, 0.8073, 0.8186], ["O", 0.632, 0.6265, 0.4877], ["Sn", 0.4557, 0.7738, 0.4107], ["O", 0.2907, 0.5329, 0.551], ["O", 0.9493, 0.6739, 0.672], ["O", 0.9194, 0.3606, 0.206], ["O", 0.6593, 0.9285, 0.7303], ["Sn", 0.7098, 0.2829, 0.5013], ["Sn", 0.3734, 0.5459, 0.6196], ["O", 0.4804, 0.2851, 0.852], ["O", 0.3925, 0.1015, 0.6243], ["O", 0.6448, 0.2314, 0.4339], ["O", 0.8404, 0.9405, 0.5181], ["O", 0.4294, 0.725, 0.6417], ["Sn", 0.7866, 0.5973, 0.4647], ["Sn", 0.7099, 0.8197, 0.4662], ["O", 0.6651, 0.2346, 0.7871], ["O", 0.681, 0.2895, 0.6875], ["O", 0.951, 0.5019, 0.2929], ["O", 0.5254, 0.562, 0.5796], ["O", 0.8148, 0.5369, 0.2058], ["O", 0.6496, 0.4851, 0.4081], ["Sn", 0.8209, 0.3065, 0.742], ["O", 0.8564, 0.7821, 0.4342], ["O", 0.36, 0.0325, 0.4848], ["O", 0.0871, 0.7096, 0.3624], ["Sn", 0.7166, 0.3627, 0.3761], ["O", 0.3458, 0.6884, 0.3502], ["O", 0.1212, 0.2157, 0.3769], ["O", 0.0532, 0.2956, 0.2863], ["O", 0.5839, 0.8774, 0.3004], ["O", 0.5031, 0.6446, 0.2243], ["O", 0.9399, 0.1871, 0.4665], ["O", 0.1082, 0.0086, 0.6757], ["O", 0.6975, 0.4461, 0.5112], ["O", 0.3974, 0.5988, 0.8511], ["O", 0.0874, 0.7779, 0.4546], ["O", 0.8821, 0.8812, 0.7452], ["O", 0.4154, 0.0298, 0.2826], ["Sn", 0.4755, 0.198, 0.6889], ["Sn", 0.0337, 0.9343, 0.7921], ["O", 0.4707, 0.6444, 0.7401], ["O", 0.4244, 0.3487, 0.53], ["O", 0.9944, 0.4471, 0.706], ["O", 0.099, 0.0174, 0.4631], ["Sn", 0.0961, 0.2975, 0.7993], ["O", 0.3814, 0.3233, 0.3259], ["Zr", 0.5517, 0.0521, 0.5778], ["Sn", 0.6664, 0.7635, 0.7484], ["Sn", 0.3386, 0.6375, 0.7872], ["O", 0.3957, 0.2469, 0.4326], ["Sn", 0.7346, 0.5054, 0.6802], ["O", 0.0881, 0.4707, 0.3784], ["O", 0.6577, 0.1645, 0.8954], ["Sn", 0.0444, 0.1274, 0.3142], ["O", 0.1216, 0.6901, 0.9017], ["Sn", 0.3256, 0.2226, 0.8076], ["O", 0.7212, 0.6744, 0.6925], ["O", 0.8854, 0.3383, 0.5298], ["Sn", 0.826, 0.5778, 0.2756], ["O", 0.7691, 0.2394, 0.3385], ["Sn", 0.0348, 0.3541, 0.6502], ["O", 0.963, 0.938, 0.3559], ["O", 0.8465, 0.0276, 0.2997], ["O", 0.4952, 0.9652, 0.3883], ["O", 0.8065, 0.4873, 0.8706], ["O", 0.0614, 0.6002, 0.8012], ["Sn", 0.9752, 0.6467, 0.8539], ["Zr", 0.5752, 0.0502, 0.3159], ["Sn", 0.4404, 0.6851, 0.286], ["O", 0.5195, 0.7737, 0.4802], ["O", 0.5586, 0.6359, 0.3282], ["Zr", 0.7592, 0.8434, 0.328], ["O", 0.2578, 0.0113, 0.3756], ["Sn", 0.2632, 0.8309, 0.5057], ["O", 0.8238, 0.5016, 0.7451], ["O", 0.6987, 0.1552, 0.2517], ["Sn", 0.0882, 0.4634, 0.5427], ["Zr", 0.0958, 0.3162, 0.4286], ["Sn", 0.0667, 0.8931, 0.4027], ["O", 0.5898, 0.2413, 0.5624], ["O", 0.6868, 0.735, 0.8182], ["O", 0.1111, 0.1324, 0.7813], ["O", 0.1087, 0.478, 0.4699], ["O", 0.1547, 0.8778, 0.55], ["O", 0.1956, 0.4624, 0.763], ["O", 0.2264, 0.4038, 0.6572], ["O", 0.6833, 0.4455, 0.3168], ["O", 0.404, 0.8801, 0.5563], ["Sn", 0.3578, 0.8365, 0.6668], ["Sn", 0.7303, 0.015, 0.6667], ["Sn", 0.1919, 0.9932, 0.6146], ["O", 0.408, 0.2637, 0.7419], ["O", 0.1564, 0.0961, 0.5555], ["O", 0.5373, 0.3845, 0.651], ["O", 0.0979, 0.8259, 0.7532], ["Sn", 0.1456, 0.6007, 0.3213], ["O", 0.9691, 0.8151, 0.8495], ["O", 0.8222, 0.7413, 0.2866], ["O", 0.2855, 0.7394, 0.4458], ["Sn", 0.2911, 0.8963, 0.7761], ["H", 0.4327, 0.6164, 0.2001], ["H", 0.6912, 0.126, 0.2182], ["H", 0.8531, 0.4775, 0.2015], ["H", 0.016, 0.4131, 0.2021], ["H", 0.5979, 0.6827, 0.833], ["H", 0.3591, 0.5013, 0.8534], ["H", 0.6663, 0.0915, 0.882], ["H", 0.2016, 0.7134, 0.8825]]}, "structure_after_r2scan": {"lattice_angstrom": [[11.46, 0.0, 0.0], [-5.73, 9.924, 0.0], [0.0, 0.0, 27.21]], "sites_fractional": [["Mo", 0.1194, 0.6533, 0.0465], ["Se", 0.7848, 0.3199, 0.9857], ["Se", 0.7841, 0.321, 0.1072], ["Mo", 0.2854, 0.9868, 0.0469], ["Se", 0.9527, 0.6538, 0.9853], ["Se", 0.9524, 0.6537, 0.107], ["Mo", 0.1188, 0.153, 0.0464], ["Se", 0.7848, 0.82, 0.9854], ["Se", 0.7856, 0.8192, 0.1079], ["Mo", 0.2845, 0.4852, 0.0469], ["Se", 0.9512, 0.1528, 0.9856], ["Se", 0.9525, 0.1529, 0.1076], ["Mo", 0.452, 0.8201, 0.0476], ["Se", 0.1184, 0.4852, 0.9861], ["Se", 0.118, 0.4861, 0.1079], ["Mo", 0.4519, 0.3201, 0.0464], ["Se", 0.1192, 0.9867, 0.9853], ["Se", 0.118, 0.9864, 0.1076], ["Mo", 0.6189, 0.6531, 0.0466], ["Se", 0.2853, 0.32, 0.9852], ["Se", 0.2851, 0.3189, 0.1077], ["Mo", 0.7853, 0.986, 0.047], ["Se", 0.4513, 0.6534, 0.986], ["Se", 0.4515, 0.6519, 0.1075], ["Mo", 0.6182, 0.1532, 0.0466], ["Se", 0.2871, 0.8208, 0.9863], ["Se", 0.2845, 0.8199, 0.1082], ["Mo", 0.7848, 0.4873, 0.0461], ["Se", 0.4518, 0.153, 0.9855], ["Se", 0.4519, 0.1538, 0.1078], ["Mo", 0.9518, 0.8202, 0.0462], ["Se", 0.618, 0.4867, 0.985], ["Se", 0.6187, 0.4865, 0.1076], ["Mo", 0.9511, 0.3193, 0.0469], ["Se", 0.618, 0.9854, 0.9864], ["Se", 0.6195, 0.9877, 0.1084], ["Sn", 0.4348, 0.1, 0.4195], ["Zr", 0.8711, 0.1465, 0.5371], ["Sn", 0.8687, 0.2595, 0.2743], ["O", 0.6776, 0.099, 0.5135], ["Sn", 0.0876, 0.6129, 0.4176], ["Zr", 0.5081, 0.4871, 0.3696], ["Zr", 0.429, 0.5273, 0.4994], ["O", 0.1142, 0.6552, 0.5333], ["O", 0.2426, 0.3417, 0.4834], ["O", 0.051, 0.5172, 0.61], ["O", 0.3937, 0.004, 0.7155], ["O", 0.423, 0.5497, 0.4231], ["Sn", 0.2846, 0.1895, 0.4975], ["Sn", 0.9265, 0.8567, 0.6763], ["Zr", 0.6605, 0.2937, 0.85], ["O", 0.2623, 0.599, 0.2598], ["O", 0.2519, 0.0238, 0.8166], ["O", 0.9172, 0.2705, 0.7976], ["O", 0.9076, 0.7124, 0.5247], ["Zr", 0.0053, 0.6782, 0.5908], ["O", 0.2007, 0.8181, 0.6336], ["Sn", 0.0023, 0.9155, 0.5299], ["O", 0.7485, 0.096, 0.5987], ["O", 0.1691, 0.104, 0.2806], ["O", 0.2513, 0.3283, 0.8417], ["O", 0.5191, 0.2026, 0.3552], ["O", 0.8839, 0.2076, 0.6893], ["O", 0.5484, 0.9944, 0.6499], ["O", 0.2536, 0.7241, 0.7247], ["O", 0.9816, 0.8483, 0.6036], ["O", 0.6705, 0.8551, 0.3963], ["Sn", 0.3341, 0.1466, 0.3165], ["Sn", 0.04, 0.6357, 0.7313], ["O", 0.7887, 0.5349, 0.6081], ["O", 0.0348, 0.2847, 0.58], ["Sn", 0.5988, 0.4299, 0.5773], ["O", 0.8379, 0.9404, 0.6413], ["O", 0.8781, 0.5019, 0.4269], ["O", 0.3855, 0.8241, 0.8111], ["O", 0.6424, 0.6383, 0.4886], ["Sn", 0.4571, 0.7768, 0.4089], ["O", 0.2999, 0.5456, 0.5506], ["O", 0.9562, 0.6818, 0.6729], ["O", 0.9074, 0.2905, 0.2034], ["O", 0.6648, 0.9285, 0.7293], ["Sn", 0.7147, 0.291, 0.5019], ["Sn", 0.3812, 0.5523, 0.6189], ["O", 0.4886, 0.2912, 0.8494], ["O", 0.4014, 0.108, 0.6241], ["O", 0.6445, 0.2329, 0.4354], ["O", 0.8412, 0.9457, 0.5202], ["O", 0.438, 0.7266, 0.6463], ["Sn", 0.7966, 0.6072, 0.4643], ["Sn", 0.7134, 0.8293, 0.4664], ["O", 0.663, 0.2311, 0.7836], ["O", 0.6874, 0.2984, 0.6868], ["O", 0.941, 0.4698, 0.2832], ["O", 0.5358, 0.5727, 0.58], ["O", 0.8251, 0.5681, 0.2145], ["O", 0.6496, 0.4852, 0.4126], ["Sn", 0.8256, 0.3132, 0.7418], ["O", 0.8585, 0.7927, 0.4338], ["O", 0.36, 0.0322, 0.4866], ["O", 0.0773, 0.6673, 0.3463], ["Sn", 0.7179, 0.3637, 0.378], ["O", 0.35, 0.6807, 0.3497], ["O", 0.1437, 0.2292, 0.3804], ["O", 0.0618, 0.3258, 0.2947], ["O", 0.5899, 0.8903, 0.3046], ["O", 0.5517, 0.7078, 0.2265], ["O", 0.9435, 0.1873, 0.4674], ["O", 0.12, 0.0107, 0.6777], ["O", 0.7118, 0.4589, 0.5128], ["O", 0.3211, 0.5902, 0.8561], ["O", 0.0847, 0.78, 0.4439], ["O", 0.8901, 0.8799, 0.7482], ["O", 0.4017, 0.0334, 0.2861], ["Sn", 0.482, 0.2046, 0.6894], ["Sn", 0.0364, 0.9284, 0.7977], ["O", 0.4776, 0.6393, 0.7516], ["O", 0.4347, 0.359, 0.5319], ["O", 0.9954, 0.4543, 0.704], ["O", 0.1005, 0.0286, 0.4687], ["Sn", 0.0985, 0.2984, 0.7979], ["O", 0.3929, 0.3408, 0.3258], ["Zr", 0.5544, 0.0575, 0.5782], ["Sn", 0.6715, 0.7672, 0.7513], ["Sn", 0.3228, 0.6339, 0.7852], ["O", 0.3955, 0.2471, 0.4368], ["Sn", 0.7412, 0.5135, 0.6813], ["O", 0.0903, 0.4556, 0.3809], ["O", 0.6391, 0.1424, 0.8901], ["Sn", 0.0549, 0.1522, 0.3183], ["O", 0.1369, 0.6592, 0.9016], ["Sn", 0.3287, 0.2269, 0.8083], ["O", 0.7251, 0.6804, 0.6938], ["O", 0.8905, 0.3446, 0.53], ["Sn", 0.8595, 0.5948, 0.2852], ["O", 0.7575, 0.2322, 0.3387], ["Sn", 0.0413, 0.3621, 0.6503], ["O", 0.9582, 0.9691, 0.3605], ["O", 0.8602, 0.0647, 0.2964], ["O", 0.4894, 0.9675, 0.3897], ["O", 0.8192, 0.4734, 0.8661], ["O", 0.0829, 0.6037, 0.7994], ["Sn", 0.9932, 0.6331, 0.8571], ["Zr", 0.5638, 0.0542, 0.3171], ["Sn", 0.4497, 0.6961, 0.2857], ["O", 0.5218, 0.7802, 0.4789], ["O", 0.5771, 0.6542, 0.3275], ["Zr", 0.7634, 0.8606, 0.3269], ["O", 0.2506, 0.0192, 0.3773], ["Sn", 0.2668, 0.8317, 0.5055], ["O", 0.8305, 0.509, 0.7463], ["O", 0.6721, 0.1491, 0.2513], ["Sn", 0.0949, 0.4713, 0.5417], ["Zr", 0.1036, 0.3214, 0.4326], ["Sn", 0.061, 0.9186, 0.4066], ["O", 0.5962, 0.2496, 0.5629], ["O", 0.7129, 0.7587, 0.8209], ["O", 0.1065, 0.1259, 0.7858], ["O", 0.112, 0.4865, 0.4691], ["O", 0.1589, 0.8831, 0.5498], ["O", 0.2001, 0.4527, 0.7558], ["O", 0.2317, 0.4072, 0.6542], ["O", 0.7003, 0.4659, 0.3225], ["O", 0.4088, 0.8831, 0.5565], ["Sn", 0.3645, 0.8405, 0.6671], ["Sn", 0.737, 0.02, 0.6669], ["Sn", 0.2009, 0.9971, 0.6161], ["O", 0.4052, 0.2625, 0.7413], ["O", 0.1645, 0.1045, 0.5599], ["O", 0.5436, 0.3925, 0.6515], ["O", 0.1061, 0.8304, 0.7549], ["Sn", 0.1297, 0.5365, 0.3133], ["O", 0.9847, 0.8014, 0.8524], ["O", 0.8467, 0.7562, 0.3003], ["O", 0.2856, 0.7427, 0.4441], ["Sn", 0.3009, 0.9068, 0.7765], ["H", 0.4968, 0.6715, 0.1973], ["H", 0.6596, 0.1237, 0.217], ["H", 0.8501, 0.5027, 0.2041], ["H", 0.0031, 0.3485, 0.1982], ["H", 0.6319, 0.7026, 0.8396], ["H", 0.3135, 0.502, 0.8596], ["H", 0.6094, 0.0503, 0.8816], ["H", 0.2012, 0.6394, 0.8849]]}, "definitions": "The barrier for holes is the channel's valence edge less the insulator's, and that for electrons is the insulator's conduction edge less the channel's. By our own rule, the glass's valence edge passes over one filled level for every 20 anions, which in oxides usually puts it 0.2 to 0.7 eV under the highest, and with nitrogen can put it further. Its conduction edge passes over up to as many empty levels that are spread over fewer than ten atoms.", "run_times": ["r²SCAN and HSE06 on the channel in our DFT code, 2 runs (3 to 12 atoms): 10 to 58 s each on 16 vCPUs (AMD EPYC).", "melt, quench and vibrations of the glass with PET-MAD, 6 runs (105 atoms): 1,659 to 2,196 s each on 4 vCPUs (AMD EPYC).", "r²SCAN relaxation of the glass in our DFT code, 6 runs (105 atoms): 96 to 334 s each on 16 vCPUs (AMD EPYC, Intel Xeon).", "levels of the glass in our DFT code, once with HSE06 and twice with dielectric-dependent PBE0, 6 runs (105 atoms): 301 to 720 s each on 16 vCPUs (AMD EPYC, Intel Xeon).", "melt and quench of the film with PET-MAD, 16 runs (147 atoms): 1,055 to 3,185 s each on 4 vCPUs (AMD EPYC, Intel Xeon).", "relaxation of the sheet on the film with PET-MAD and D3, 16 runs (183 atoms): 414 to 853 s each on 4 vCPUs (AMD EPYC).", "r²SCAN+rVV10 relaxation of the stack in our DFT code, 16 runs (183 atoms): 95 to 271 s each on 16 vCPUs (AMD EPYC, Intel Xeon)."]}